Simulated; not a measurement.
{"formula": "RbPbBeBr5", "space_group": "C2/c", "property": "orbital make-up of the electronic states", "method": {"name": "r²SCAN+rVV10, with Löwdin's projections of the states", "program": "our DFT code", "known_error": "In our tests on 61 crystals, our DFT code and VASP agreed within 0.05 eV on a centre and 1 point on a share nine times in ten, but another choice of orbitals often changes a share by 10 to 60% of itself, and typically moves a centre by 0.1 eV, or by 0.3 for an early metal's d and 0.7 for a metal's p."}, "notes": ["Our DFT code projects the states on free atoms' orbitals, made orthogonal by Löwdin's method, and our own script averages over energy, so counts and shares are approximate.", "A shell's centre is the mean energy of the middle 80% of its filled states, over all its element's atoms, and its marks are the means around their 10% and 90% points. Its count includes its share of the bonds, so a formally empty shell has one too.", "Energies are from the valence-band top, and states are counted down to −17 eV. A shell may have gaps between its marks, so its centre is a mean and needn't be a level. Weight in a distant band can pull a mark far out, and the centre too.", "The shares of the highest filled and the lowest empty state are means over any states that are degenerate with them. Those within 0.3 eV can differ, since a flatter band nearby can outweigh that state.", "The rest of the states lies in shells that aren't named, such as most elements' outer s, or in no orbital, as between the atoms. Most metals' empty p shells aren't projected on, so their neighbours' counts and shares take in part of that weight.", "These states are calculated without spin–orbit coupling, which would split Br 4p, Pb 6p and Rb 4p.", "The remaining notes are on the crystal's structure and ground state.", "Without spin–orbit coupling, the gap in r²SCAN+rVV10 of a halide of Tl or Pb is typically about 10% too narrow.", "With spin–orbit coupling a gap in r²SCAN+rVV10 is usually too narrow, so it needn't be nearer the real one than the gap without."], "values": {"filled_shells": {"Rb 4p": {"electrons_per_atom": 6.0, "centre_eV": -9.69, "lower_mark_eV": -9.7, "upper_mark_eV": -9.7}, "Pb 6s": {"electrons_per_atom": 2.0, "centre_eV": -6.57, "lower_mark_eV": -7.9, "upper_mark_eV": -0.7}, "Pb 6p": {"electrons_per_atom": 1.4, "centre_eV": null, "lower_mark_eV": null, "upper_mark_eV": -1.6}, "Br 4p": {"electrons_per_atom": 5.4, "centre_eV": -1.8, "lower_mark_eV": -3.5, "upper_mark_eV": -0.8}}, "shares_within_0.3_eV_of_the_valence_band_top_percent": {"Br 4p": 81, "Pb 6s": 16, "Pb 6p": 1, "the rest": 2}, "shares_within_0.3_eV_of_the_conduction_band_bottom_percent": {"Pb 6p": 69, "Br 4p": 11, "the rest": 20}, "shares_of_the_highest_filled_state_percent": {"Br 4p": 81, "Pb 6s": 18, "the rest": 1}, "shares_of_the_lowest_empty_state_percent": {"Pb 6p": 71, "Br 4p": 10, "the rest": 19}}, "structure": {"cell": {"a": 9.393, "b": 12.648, "c": 10.132, "beta": 115.51}, "sites": [["Rb", "4e", 0, 0.3653, 0.25], ["Pb", "4a", 0, 0, 0], ["Be", "4e", 0, 0.69, 0.25], ["Br", "4e", 0, 0.1086, 0.25], ["Br", "8f", 0.1224, 0.2144, 0.65], ["Br", "8f", 0.167, 0.4101, 0.9305]], "relaxed_in": "r²SCAN+rVV10", "starting_structure": "a calculated one from the Alexandria database"}, "ground_state": {"method": "r²SCAN+rVV10", "program": "our DFT code", "energy_above_hull_meV_per_atom": 66, "magnetic_order": "none"}, "notes_on_the_results": {"notes": ["Part of Pb 6p lies far down, among the s bands, which pull its lower mark down to −13.7 eV, and can pull its centre too, which comes out at −3.78 eV, so neither is given as a value.", "The highest energy at which Rb 4p holds most of the states is −9.64 eV, and the next band begins 2.05 eV above that."]}, "run_times": {"this_property": ["Our DFT code, r²SCAN+rVV10 single point with density of states (16 atoms, 48 k-points, 384-point k-mesh for the density of states): 53 s on 16 vCPUs (Intel Xeon)."]}}